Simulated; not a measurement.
{"formula": "Am3O3S", "space_group": "R-3", "property": "relaxed structure and formation energy", "method": {"name": "r²SCAN", "program": "dft", "known_error": "On compounds of Pa to Cm in our tests, with or without rVV10, it missed over 50 measured formation enthalpies by 0.07 to 0.08 eV per atom and 147 volumes by 2.2% on average."}, "notes": ["DFT took every step of the relaxation. No distortion of lower symmetry was looked for, except any that an order of spins or orbitals brings, so the crystal may be unstable against one.", "The values with spin–orbit coupling rest on a further run, with no atom moved and the spins started along c. All the others leave it out. With Pa to Cm we haven't tested the coupling's effect on the formation energy against measurement, and it can differ much between functionals and between programs.", "The hull is built from a list of measured and predicted phases of these elements, in the same method. Most of those were relaxed by a learned potential and then loosely by DFT, which in a few left the potential's cell as it was.", "In our tests the cohesive energies of Th to Cm missed by up to 1 eV per atom.", "The density takes Am's mass number as 243.", "The states at the Fermi level are averaged over about 0.1 eV.", "Our list of phases has no other structure of this formula, so none was compared.", "Nearly all the compounds of Am from which the hull is built are copies of like elements' compounds, so a missing competing phase is likelier than usual.", "A partly filled 5f shell has several states in r²SCAN, and a calculation can end in one that is up to 0.1 eV per atom above the lowest, with another gap and another ranking of the magnetic orders. In our tests, r²SCAN's volumes for metals with moments on americium ran from 4 to 15% too large. In our tests against measurement, r²SCAN bound trivalent americium too weakly, by about 0.8 eV for each Am atom, and tetravalent by 0.4. So it can make americium divalent where it really isn't.", "The moments on americium are the spins alone, without the orbital moment. In trivalent americium, the usual kind, the orbital moment cancels the spin, so americium may really have no moment.", "Americium has no stable isotope, so this crystal is radioactive.", "DFT can miss strong correlation in the 5f bands of americium, so the real states at the Fermi level may be quite different.", "Without a U, r²SCAN can turn an insulating oxide or halide with moments into a metal.", "r²SCAN can give a metal moments that are too large, or that the real one lacks, and can choose the wrong order."], "caution": "Some of these results are doubtful; see the notes after them.", "values": {"formation_energy_eV_per_atom": -2.902, "energy_above_hull_meV_per_atom": 39, "cohesive_energy_eV_per_atom": 5.52, "band_gap_eV": 0.0, "states_at_fermi_level_per_eV_per_atom": 0.85, "unenhanced_sommerfeld_coefficient_mJ_per_K2_per_mol_of_atoms": 2.0, "density_g_per_cm3": 9.86, "volume_Å3_per_atom": 19.47, "magnetic_order": "ferromagnetic", "kind_of_order_is_decided_in_this_method": true, "net_moment_μB_per_formula_unit": 19.0, "formation_energy_with_spin_orbit_eV_per_atom": -2.955, "band_gap_with_spin_orbit_eV": 0.0, "states_at_fermi_level_with_spin_orbit_per_eV_per_atom": 1.19, "dimensions_of_bonding": 3, "is_polar": false, "nearest_neighbours_Å": {"Am–O": 2.32, "Am–S": 2.95}, "neighbours": {"Am": "4 O at 2.32 to 2.36 Å and 2 S at 2.95 and 2.97 Å [distorted AmO₄S₂ trigonal prism]", "O": "4 Am at 2.32 to 2.36 Å", "S": "6 Am (3 at 2.95 and 3 at 2.97 Å)"}, "shortest_distances_of_other_pairs_Å": {"Am–Am": 3.68}, "lowest_mixture_of_other_formulas": [{"formula": "Am2O3", "space_group": "Ia-3", "share_of_atoms": 0.714, "formation_energy_eV_per_atom": -3.215}, {"formula": "AmS", "space_group": "Fm-3m", "share_of_atoms": 0.286, "formation_energy_eV_per_atom": -2.256, "structure_is_by_analogy": true}], "energy_above_that_mixture_meV_per_atom": 39}, "structure": {"cell": {"a": 6.793, "c": 20.465}, "sites": [["Am", "18f", 0.0113, 0.3312, 0.2381], ["O", "18f", 0.0042, 0.3255, 0.1231], ["S", "6c", 0, 0, 0.3332]], "relaxed_in": "r²SCAN", "before_relaxation": {"source": "a guess, made by putting other elements into another crystal's structure, with its cell estimated from like compounds, by learned potentials and a fit to DFT's volumes", "left_out_as_compressed": true, "compared_with": "the relaxed cell, which is over 3% larger"}}, "notes_on_the_results": {"notes": ["Through its 4 O and 2 S, Am shares edges with 8 Am, and corners with 6 Am (Am–O/S–Am 101 to 177°).", "The formation energy is relative to distorted double hcp Am (antiferromagnetic in r²SCAN, unlike the real metal), O₂ molecules and orthorhombic S₈.", "The relaxed crystal is itself among the listed phases, one built by analogy with a form of Sm₃O₃S.", "Spin–orbit coupling's change in the states at the Fermi level is so large that it may come from a sharp peak in the density of states, and is then unreliable."]}, "run_times": {"relaxation_and_ground_state": ["r²SCAN single point (14 atoms, 50 k-points, spin-polarised): 40 s on 4 vCPUs (Intel Xeon).", "r²SCAN single point, 15 runs (spin-polarised): from 35 s (14 atoms, 200 k-points, light settings) to 12 min (56 atoms, 64 k-points, light settings) on 16 vCPUs, summing to 30 min.", "r²SCAN relaxation, 2 runs (spin-polarised): 1.9 min (28 atoms, 98 k-points, 7 steps) and 4.2 min (14 atoms, 196 k-points, 6 steps) on 16 vCPUs.", "r²SCAN single point with band energies, 2 runs (14 atoms, 8×8×8 k-mesh, spin-polarised): 92 s (bands at 18 k-points) and 2.5 min (bands at 138 k-points) on 16 vCPUs (Intel Xeon).", "r²SCAN single point with density of states (14 atoms, 81 k-points, 648-point k-mesh for the density of states, spin-polarised): 43 s on 16 vCPUs (Intel Xeon).", "r²SCAN+SOC single point with density of states (14 atoms, 81 k-points, 648-point k-mesh for the density of states): 4.8 min on 16 vCPUs (Intel Xeon).", "Together these used 12 vCPU-hours."]}}